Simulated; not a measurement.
{"film": "amorphous InGaZnO₄ (cooled at 270 K/ps)", "defect": "an oxygen vacancy", "method": "Plane-wave PAW DFT in VASP 6.6.1, with the potentials In_d, Ga_d_GW, Zn, O and H, at 450 eV, in a periodic amorphous cell of about 72 metal atoms, made self-consistent at the one k-point (¼, ¼, ¼). Each run begins with a rough one in PBEsol, which in a charged cell gives a BRMIX warning, as it starts from neutral atoms. Every run is a single point at a structure that r²SCAN relaxed in our DFT code, in a cell that a learned potential had quenched. A defect's structure is a minimum from a search about one site. It needn't be the lowest there, nor its charge the stable one. The cell has one defect for about 100 O, and a uniform background cancels any charge. Its O are matched to the perfect film's by the least movement, which also names any vacant site, and a distance from the defect is from the nearest of that site and its H. The O K edge is the absorption of X-rays by one O's 1s electron, in the dipole approximation, as the mean of three polarisations. The cell is made self-consistent, without spin, with a whole 1s electron or half of one taken from that O and from the cell, in the meta-GGA r²SCAN or LAK. With that density held, the empty levels are found at four special k-points. A line's energy is its level, plus the cost in total energy of the whole hole in the same functional, plus one constant for each method, which puts crystalline ZnO's highest peak at 537.6 eV, the median of seven published spectra, which span 1.1 eV. Lines are Gaussians, 1 eV wide at half height, and there are no vibrations or excitations of a second electron. Everything is for 528 to 548 eV. The edge is where the cross-section first reaches 0.25 Mb, the mean energy is weighted by it, and a peak is a maximum that stands out by 3% of the highest. An initial-state shift is the depth of r²SCAN's 1s level with no hole, less the mean in the perfect cell. For that, the levels of the half of the atoms that lie furthest from the defect are aligned with the perfect cell's. The O is the hydroxyl's, or at a vacancy the one within 4 Å whose level the vacancy changes most, up or down. It's compared with the O at the same site of the perfect film. A film's spectrum would be the mean over all its O. In, Ga and Zn count as bonded to O within 2.65, 2.35 and 2.5 Å, and to H within 2.45, 2.2 and 2.25, and H to O within 1.3.", "film's_making": "The film is modelled by 8 cubic, periodic and stoichiometric cells of 168 atoms, with no surface and no hydrogen of their own. A learned potential cooled each from a melt, at 270 K/ps from 1,900 to 700 K, at no pressure. r²SCAN relaxed the cells to zero pressure, though a cube keeps a shear stress of about 1 GPa, and aged them: it put a vacancy (neutral, and +2) or a proton at each O, or a hydride beside each metal atom, relaxed, undid that and relaxed again, and kept any form that was over 0.04 eV lower with no O–O or metal–metal bond. A wider search can still find lower ones. A sputtered or ALD film isn't made so, and its structure may differ.", "known_errors": "At three sites in r²SCAN with a whole hole, a 3×3×3 mesh in place of the four k-points changed the cross-section by 1% on average, and moved the edge and peaks by at most 0.1 eV, though a faint peak can come or go. No larger cell was tried, and no second code has repeated a spectrum.", "lab_check": "Six measured peaks of crystalline β-Ga₂O₃, In₂O₃ and Mg(OH)₂ were compared with our nearest ones. On the scale that we had fixed beforehand, from the highest peaks of ZnO and MgO, r²SCAN's with a whole hole were 1.0 eV off on average, or 30% of the peaks' spacing, which misses our bar of 15%. That matched different peaks of MgO, so after seeing the spectra we set the scale here on ZnO alone. On it the miss is 0.5 eV (15%) with a whole hole in either functional, which is no fresh test. Half a hole does as well on the oxides, but gives no separate first peak in the hydroxide. The heights weren't checked, and we found no measured spectrum of a film like these or of a defect.", "series": "O K edges: oxygen vacancies in amorphous InGaZnO₄ (cooled at 270 K/ps)", "cell": {"name": "cell 8, site 81", "atoms_with_no_defect": "In24 Ga24 Zn24 O96", "side_Å": 12.96, "film's_density_g/cm³": 5.75}, "charge": "0", "metals_about_the_vacant_site_in_the_perfect_film": "In3Ga", "atoms_within_4_Å_of_the_defect_or_described_below,_by_their_numbers_in_this_cell,_xyz_in_Å": "the vacant site: 0.00 0.00 0.00; In 13: 0.82 -0.75 0.99; In 1: -0.73 1.43 1.28; O 117: 0.24 -2.36 -0.23; In 11: -1.42 -1.45 -1.27; O 93: 0.36 -0.65 -2.61; O 132: 2.30 1.39 -0.62; Ga 33: 1.55 0.71 -2.19; O 105: 0.28 2.13 -2.23; O 127: -2.40 0.15 -2.09; O 81: 0.51 -0.96 3.04; O 112: 2.93 -0.83 1.35; O 91: -2.61 -2.05 0.34; O 158: 2.72 -1.65 -1.45; O 148: -2.44 0.56 2.46; O 103: 0.51 3.31 1.08; In 5: 1.26 3.33 -0.83; Ga 27: 1.47 -3.02 -1.46; O 87: -2.12 2.98 1.12", "O": "atom 81", "is": "the most changed O within 4 Å", "neighbours_(and_how_many_O_each_metal_has)": "In at 2.09 Å (3 O), In at 2.20 Å (5 O), In at 2.30 Å (6 O)", "from_the_defect_Å": 3.23, "in_the_perfect_film": "In at 2.03 Å (5 O), In at 2.15 Å (5 O), In at 2.28 Å (6 O)", "moved_from_there_Å": 0.7, "initial-state_shift_in_r²SCAN_eV": -0.49, "of_which_the_change_from_the_perfect_film_eV": -0.45, "absorption_in_the_perfect_film": {"cross-section_in_Mb_at_every_0.5_eV_from_528_eV": {"r²SCAN, whole hole": "0.00 0.00 0.00 0.01 0.06 0.16 0.26 0.48 0.77 0.97 1.04 0.92 0.67 0.53 0.49 0.50 0.51 0.52 0.63 0.75 0.74 0.61 0.49 0.45 0.43 0.40 0.37 0.40 0.42 0.40 0.34 0.35 0.40 0.43 0.45 0.51 0.50 0.42 0.37 0.35 0.34", "r²SCAN, half a hole": "0.00 0.00 0.00 0.02 0.09 0.18 0.33 0.56 0.77 0.97 1.15 1.08 0.84 0.69 0.62 0.60 0.59 0.64 0.78 0.89 0.85 0.73 0.64 0.58 0.53 0.51 0.52 0.52 0.48 0.42 0.39 0.44 0.47 0.46 0.50 0.57 0.54 0.47 0.44 0.40 0.38", "LAK, whole hole": "0.00 0.00 0.00 0.01 0.08 0.18 0.27 0.50 0.79 0.97 1.01 0.89 0.66 0.51 0.48 0.49 0.50 0.51 0.61 0.72 0.70 0.57 0.46 0.42 0.41 0.39 0.37 0.39 0.42 0.40 0.35 0.35 0.40 0.43 0.45 0.50 0.49 0.41 0.36 0.35 0.33"}, "peaks_in_eV_(and_Mb)": {"r²SCAN, whole hole": "532.9 (1.04), 537.7 (0.77), 542.0 (0.42), 545.7 (0.52)", "r²SCAN, half a hole": "533.1 (1.16), 537.6 (0.89), 545.6 (0.57)", "LAK, whole hole": "532.9 (1.01), 537.7 (0.73), 542.0 (0.42), 545.7 (0.50)"}, "edge_eV": {"r²SCAN, whole hole": 530.94, "r²SCAN, half a hole": 530.76, "LAK, whole hole": 530.92}, "mean_energy_eV": {"r²SCAN, whole hole": 538.28, "r²SCAN, half a hole": 538.28, "LAK, whole hole": 538.25}}, "absorption_with_the_defect": {"cross-section_in_Mb_at_every_0.5_eV_from_528_eV": {"r²SCAN, whole hole": "0.00 0.00 0.00 0.01 0.07 0.23 0.49 0.65 0.69 0.74 0.82 0.81 0.71 0.61 0.58 0.59 0.57 0.54 0.57 0.65 0.70 0.64 0.53 0.44 0.41 0.42 0.45 0.45 0.41 0.38 0.38 0.36 0.38 0.38 0.35 0.32 0.30 0.29 0.28 0.31 0.33", "r²SCAN, half a hole": "0.00 0.00 0.02 0.06 0.16 0.37 0.56 0.65 0.72 0.84 0.95 0.94 0.80 0.71 0.71 0.71 0.67 0.66 0.75 0.87 0.89 0.77 0.61 0.54 0.53 0.56 0.56 0.52 0.48 0.45 0.43 0.45 0.47 0.44 0.39 0.36 0.33 0.31 0.34 0.35 0.35", "LAK, whole hole": "0.00 0.00 0.00 0.02 0.08 0.26 0.52 0.65 0.66 0.72 0.81 0.80 0.69 0.60 0.58 0.57 0.54 0.53 0.54 0.62 0.67 0.62 0.51 0.43 0.41 0.42 0.46 0.45 0.40 0.37 0.37 0.36 0.37 0.37 0.34 0.31 0.30 0.28 0.27 0.30 0.32"}, "peaks_in_eV_(and_Mb)": {"r²SCAN, whole hole": "533.2 (0.83), 537.9 (0.70), 541.2 (0.46)", "r²SCAN, half a hole": "533.2 (0.96), 537.8 (0.90), 540.8 (0.57), 544.0 (0.47)", "LAK, whole hole": "533.2 (0.82), 537.9 (0.67), 541.2 (0.46)"}, "edge_eV": {"r²SCAN, whole hole": 530.55, "r²SCAN, half a hole": 530.24, "LAK, whole hole": 530.49}, "mean_energy_eV": {"r²SCAN, whole hole": 537.9, "r²SCAN, half a hole": 537.86, "LAK, whole hole": 537.86}}, "change_from_the_perfect_film_eV": {"edge": {"r²SCAN, whole hole": -0.4, "r²SCAN, half a hole": -0.52, "LAK, whole hole": -0.43}, "mean energy": {"r²SCAN, whole hole": -0.38, "r²SCAN, half a hole": -0.42, "LAK, whole hole": -0.39}}, "run_times": ["r²SCAN ground state, with core levels and field gradients, in VASP, 2 runs (167 to 168 atoms): 765 to 873 s each on 16 vCPUs (Intel Xeon).", "r²SCAN single point with a core hole, and its absorption at that density, in VASP, 2 runs (167 to 168 atoms): 1,993 to 2,265 s each on 16 vCPUs (Intel Xeon).", "r²SCAN single point with half a core hole, and its absorption at that density, in VASP, 2 runs (167 to 168 atoms): 1,796 to 1,887 s each on 16 vCPUs (AMD EPYC, Intel Xeon).", "LAK single point with a core hole, and its absorption at that density, in VASP, 2 runs (167 to 168 atoms): 1,488 to 2,313 s each on 16 vCPUs (AMD EPYC).", "LAK ground state, with core levels and field gradients, in VASP, 2 runs (167 to 168 atoms): 829 to 1,133 s each on 16 vCPUs (AMD EPYC)."]}